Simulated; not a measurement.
{"material": "amorphous Al₂Hf₂O₇ on monolayer MoS₂", "family": "amorphous insulators on monolayer channels", "design": {"channel": "MoS2", "host": "Hf", "guest": "Al", "share": 0.5, "nitrogen": 0}, "what": "one periodic stack of amorphous Al₂Hf₂O₇ and monolayer MoS₂, with two interfaces", "formula": "Al22Hf22Mo12H8O81S24", "method": "A stack is periodic, with one perfect trigonal prismatic sheet of 12 formula units between the two faces of a film of the insulator. The film was melted and quenched alone by the learned potential PET-MAD, with every mass set to 25 u, and four hydrogens on each face, which extra anions balance (two H₂O in an oxide). Restraints kept it within 21 Å, the anions apart, and each hydrogen on an anion near its face. That potential, with D3's dispersion, laid the sheet on the film and set the stack's height. Then r²SCAN+rVV10 relaxed its atoms for up to about eight steps at Γ, and r²SCAN at one other k-point lined up the sheet and the film's middle by the potentials at their atoms. The insulator's edges are medians over 6 cells of the glass alone, which PET-MAD quenched and r²SCAN relaxed. They are from PBE0 with 1/ε∞ of exact exchange, in one snapshot of PET-MAD's zero-point and 300 K vibrations. The sheet is cut from the 2H crystal, as r²SCAN+rVV10 relaxes that. Its edges are the free sheet's in HSE06, each moved as spin–orbit coupling moves r²SCAN's. The code is our DFT code, but for the crystal, the spin–orbit shifts and the glass's ε∞, which are VASP's.", "check_against_measurements": {"summary": "This method failed its check, against 20 barriers for holes by photoemission on MoS₂ and WS₂ of one or more layers. A change of insulator was 1.31 eV off (root mean square), where 0.5 was allowed and predicting no change gives 1.28. The values were 1.0 eV off, and the worst, one each of TiO₂ and ZnO, 2.5 eV. Three changes of channel on silica were 0.95 eV off, against 0.57. Six conduction edges by internal photoemission were from 0.4 eV too low to 1.4 eV too high. These figures are from before hydrogen was tethered to the anions in the melt. The channel's gap, which the barrier for electrons subtracts, is unchecked, as are the density, the permittivity and the bonds.", "properties": {}}, "caveats": ["The barriers rest on the dipoles of the film's faces, which the potential and the assumed amount of hydrogen set, and the standard errors leave that out. The potential feels no long-range field, and nothing keeps a film unpolarised. So a stack's barriers are for the film's middle, between faces whose own can differ by 2 eV. An insulator that is grown on a sheet may meet it quite differently, and its screening of the sheet's gap isn't included.", "A stack has a gap if r²SCAN gives it over 0.3 eV at its one k-point. The others are averaged in, and the mean is unsound if they are the majority.", "By our own rule, a cell is partly crystallised if its cations' strongest Bragg peak is over half a perfect crystal's. Glassy ones have 0.15 to 0.4 of it, and some lie between.", "The hybrid's gaps of these glasses can miss those of real films by about 2 eV either way. Silica's is 9.9 eV against a measured 8.9 (Afanas'ev and Stesmans, 2000).", "The quick quench leaves defects in some films, such as molecules of water, or silicon with under four anions."], "against_photoemission": "This very pair wasn't compared. In the check's Al₀.₅₇Hf₀.₄₃O₁.₇₂ on multilayer MoS₂, the barrier for holes is 0.18 eV below one group's measured value. This design may miss by another amount.", "this_stack": {"electron_barrier_ev": 2.137, "hole_barrier_ev": 2.417, "r2scan_gap_at_one_k_point_ev": 2.121}, "mean_of_all_stacks": {"electron_barrier_ev": 2.344, "hole_barrier_ev": 2.21, "percent_with_a_gap": 100.0}, "partly_crystallised": false, "strongest_bragg_peak_of_the_cations": 0.194, "closest_pair_across_without_hydrogen": {"atoms": "S–O", "angstrom": 2.76}, "hydrogens_on_no_anion": 0, "oxygens_with_two_or_more_hydrogens": 2, "quench_ps": 13.8, "structure_from_learned_potential": {"lattice_angstrom": [[11.0, 0.0, 0.0], [-5.5, 9.526, 0.0], [0.0, 0.0, 24.01]], "sites_fractional": [["Mo", 0.1411, 0.6451, 0.055], ["S", 0.8079, 0.3105, 0.9936], ["S", 0.8099, 0.3125, 0.1222], ["Mo", 0.3082, 0.9791, 0.0553], ["S", 0.9741, 0.6473, 0.9921], ["S", 0.9777, 0.6476, 0.1213], ["Mo", 0.1427, 0.1458, 0.0563], ["S", 0.8093, 0.8127, 0.9917], ["S", 0.809, 0.8133, 0.1209], ["Mo", 0.3098, 0.4791, 0.0562], ["S", 0.9763, 0.1459, 0.9921], ["S", 0.9763, 0.1451, 0.1215], ["Mo", 0.476, 0.8118, 0.0556], ["S", 0.142, 0.4773, 0.9914], ["S", 0.1437, 0.4807, 0.1206], ["Mo", 0.4761, 0.3133, 0.0571], ["S", 0.1417, 0.9794, 0.9911], ["S", 0.1433, 0.9798, 0.1209], ["Mo", 0.6429, 0.6463, 0.0565], ["S", 0.3105, 0.3127, 0.9921], ["S", 0.308, 0.3128, 0.1211], ["Mo", 0.8095, 0.9791, 0.0565], ["S", 0.4766, 0.6448, 0.9913], ["S", 0.4754, 0.6462, 0.1209], ["Mo", 0.6424, 0.1444, 0.0576], ["S", 0.309, 0.8119, 0.99], ["S", 0.3067, 0.8111, 0.1184], ["Mo", 0.8098, 0.4798, 0.0572], ["S", 0.4777, 0.1475, 0.9921], ["S", 0.4741, 0.1445, 0.1214], ["Mo", 0.976, 0.8136, 0.0566], ["S", 0.6439, 0.4796, 0.9922], ["S", 0.6433, 0.4809, 0.1217], ["Mo", 0.9761, 0.3114, 0.057], ["S", 0.6438, 0.9802, 0.9917], ["S", 0.6421, 0.9773, 0.1215], ["O", 0.7402, 0.4409, 0.7947], ["O", 0.5353, 0.5031, 0.7311], ["Al", 0.4645, 0.9907, 0.5822], ["O", 0.0773, 0.8097, 0.7397], ["O", 0.2892, 0.6794, 0.7395], ["O", 0.2882, 0.2035, 0.512], ["O", 0.707, 0.4105, 0.5966], ["O", 0.3557, 0.9652, 0.7139], ["O", 0.6375, 0.1239, 0.6066], ["O", 0.8692, 0.3136, 0.7254], ["Hf", 0.3783, 0.4944, 0.3564], ["Hf", 0.2836, 0.7131, 0.8208], ["Al", 0.2508, 0.9027, 0.4015], ["O", 0.1453, 0.0822, 0.2958], ["Hf", 0.0583, 0.2835, 0.583], ["O", 0.8992, 0.4761, 0.8964], ["Hf", 0.6487, 0.9211, 0.7802], ["Al", 0.4135, 0.9707, 0.2827], ["Hf", 0.9153, 0.5383, 0.6208], ["Hf", 0.7411, 0.9457, 0.5395], ["O", 0.9067, 0.179, 0.2929], ["Al", 0.4265, 0.1313, 0.6865], ["Al", 0.3171, 0.2244, 0.295], ["O", 0.8115, 0.7769, 0.6952], ["O", 0.1223, 0.9738, 0.5552], ["O", 0.2987, 0.8606, 0.3334], ["O", 0.6047, 0.2177, 0.7034], ["O", 0.4791, 0.4828, 0.6093], ["Al", 0.9084, 0.5346, 0.8299], ["O", 0.9397, 0.4075, 0.3803], ["Hf", 0.2195, 0.7819, 0.6856], ["Al", 0.7418, 0.3642, 0.7319], ["Al", 0.2649, 0.1312, 0.5796], ["Al", 0.157, 0.2164, 0.6933], ["O", 0.4203, 0.6715, 0.4002], ["O", 0.4111, 0.1307, 0.2895], ["O", 0.7008, 0.9702, 0.6966], ["O", 0.8466, 0.6677, 0.5782], ["Hf", 0.5819, 0.0321, 0.4466], ["Hf", 0.4202, 0.2656, 0.446], ["O", 0.4272, 0.6398, 0.5096], ["Hf", 0.8362, 0.7509, 0.4405], ["O", 0.0412, 0.2023, 0.5013], ["O", 0.0235, 0.7887, 0.4818], ["Hf", 0.6942, 0.2698, 0.5402], ["Al", 0.9985, 0.8653, 0.69], ["O", 0.1076, 0.2565, 0.7654], ["Al", 0.4333, 0.6006, 0.7418], ["O", 0.0369, 0.0346, 0.7097], ["Al", 0.6954, 0.7276, 0.3224], ["Al", 0.5634, 0.2121, 0.3343], ["O", 0.3421, 0.2335, 0.6959], ["O", 0.0759, 0.9995, 0.8238], ["O", 0.5901, 0.0684, 0.3093], ["O", 0.0756, 0.5588, 0.6717], ["O", 0.3599, 0.4235, 0.4434], ["O", 0.1214, 0.4723, 0.4632], ["O", 0.2878, 0.4467, 0.7002], ["O", 0.7629, 0.1331, 0.5021], ["O", 0.5341, 0.8822, 0.5594], ["Al", 0.7407, 0.0631, 0.3228], ["Al", 0.4223, 0.4116, 0.6754], ["O", 0.9794, 0.5022, 0.2789], ["O", 0.6199, 0.7323, 0.7742], ["Al", 0.0052, 0.0757, 0.7835], ["O", 0.3901, 0.8832, 0.4285], ["Hf", 0.7383, 0.6188, 0.756], ["O", 0.2569, 0.3227, 0.861], ["Hf", 0.795, 0.1683, 0.6595], ["O", 0.4966, 0.701, 0.6762], ["O", 0.969, 0.9449, 0.4038], ["Al", 0.0263, 0.7874, 0.5587], ["Al", 0.5502, 0.7028, 0.4516], ["Hf", 0.0875, 0.0405, 0.4798], ["O", 0.2324, 0.5553, 0.3355], ["O", 0.5056, 0.0908, 0.5146], ["O", 0.1845, 0.211, 0.6162], ["O", 0.6834, 0.3772, 0.3139], ["O", 0.3312, 0.8073, 0.6141], ["O", 0.0613, 0.7957, 0.6364], ["O", 0.397, 0.3112, 0.36], ["O", 0.0477, 0.6304, 0.5515], ["O", 0.1428, 0.7113, 0.4059], ["O", 0.4783, 0.8702, 0.8246], ["O", 0.8344, 0.6948, 0.3144], ["Hf", 0.6432, 0.5402, 0.5593], ["Hf", 0.932, 0.2675, 0.4437], ["O", 0.4219, 0.8809, 0.2268], ["O", 0.6595, 0.6952, 0.394], ["O", 0.8543, 0.5843, 0.4181], ["O", 0.8547, 0.3852, 0.4854], ["Hf", 0.0926, 0.4345, 0.7319], ["O", 0.5817, 0.3696, 0.5028], ["O", 0.766, 0.9154, 0.3158], ["Al", 0.296, 0.7162, 0.3757], ["O", 0.0552, 0.5268, 0.7989], ["O", 0.2276, 0.4702, 0.5668], ["O", 0.8361, 0.0317, 0.8053], ["O", 0.8658, 0.0787, 0.6002], ["O", 0.8828, 0.9092, 0.5038], ["O", 0.6651, 0.6546, 0.4914], ["Hf", 0.0129, 0.5858, 0.4675], ["O", 0.5393, 0.1841, 0.4066], ["O", 0.8043, 0.5293, 0.6957], ["O", 0.0289, 0.2722, 0.6681], ["Hf", 0.9889, 0.0628, 0.3365], ["O", 0.4535, 0.3658, 0.245], ["O", 0.2459, 0.0504, 0.4262], ["O", 0.3831, 0.0908, 0.6124], ["O", 0.8959, 0.3407, 0.597], ["Al", 0.6808, 0.8089, 0.6659], ["O", 0.0595, 0.2394, 0.3831], ["Hf", 0.0417, 0.3872, 0.3163], ["O", 0.176, 0.7951, 0.8473], ["O", 0.2385, 0.3543, 0.2875], ["O", 0.8927, 0.6909, 0.8187], ["Hf", 0.8609, 0.5347, 0.3336], ["O", 0.5274, 0.5935, 0.2993], ["O", 0.7636, 0.1178, 0.3942], ["O", 0.6604, 0.7669, 0.5939], ["O", 0.6395, 0.8854, 0.4611], ["Al", 0.0674, 0.8428, 0.8126], ["Al", 0.273, 0.4819, 0.4926], ["Hf", 0.4244, 0.6847, 0.5923], ["O", 0.3466, 0.5572, 0.8118], ["H", 0.3434, 0.7903, 0.2186], ["H", 0.5332, 0.3528, 0.2386], ["H", 0.4951, 0.4647, 0.2623], ["H", 0.2698, 0.4039, 0.2524], ["H", 0.2029, 0.2904, 0.8262], ["H", 0.3394, 0.4793, 0.8351], ["H", 0.2707, 0.2467, 0.8727], ["H", 0.9651, 0.4466, 0.9057]]}, "structure_after_r2scan": {"lattice_angstrom": [[11.0, 0.0, 0.0], [-5.5, 9.526, 0.0], [0.0, 0.0, 24.01]], "sites_fractional": [["Mo", 0.0844, 0.5915, 0.056], ["S", 0.7519, 0.2583, 0.9917], ["S", 0.7524, 0.2588, 0.1217], ["Mo", 0.2524, 0.9258, 0.0563], ["S", 0.9187, 0.5955, 0.9922], ["S", 0.9193, 0.5919, 0.1221], ["Mo", 0.086, 0.0922, 0.0569], ["S", 0.7533, 0.759, 0.9917], ["S", 0.7516, 0.7591, 0.122], ["Mo", 0.2526, 0.4254, 0.0564], ["S", 0.9196, 0.0921, 0.9915], ["S", 0.9188, 0.0919, 0.1218], ["Mo", 0.4196, 0.7588, 0.0562], ["S", 0.0856, 0.4247, 0.9914], ["S", 0.0856, 0.4255, 0.1214], ["Mo", 0.4194, 0.2589, 0.0564], ["S", 0.0852, 0.9254, 0.9917], ["S", 0.0872, 0.9265, 0.1222], ["Mo", 0.586, 0.5924, 0.0565], ["S", 0.2522, 0.2582, 0.9917], ["S", 0.2529, 0.2592, 0.1218], ["Mo", 0.7525, 0.9257, 0.0564], ["S", 0.4193, 0.592, 0.9912], ["S", 0.4191, 0.5923, 0.1216], ["Mo", 0.5856, 0.0917, 0.0567], ["S", 0.2524, 0.7583, 0.9909], ["S", 0.2505, 0.7569, 0.12], ["Mo", 0.7534, 0.4262, 0.0563], ["S", 0.4192, 0.0922, 0.9913], ["S", 0.4189, 0.0925, 0.1214], ["Mo", 0.9195, 0.7597, 0.0576], ["S", 0.5865, 0.4259, 0.9912], ["S", 0.587, 0.4258, 0.121], ["Mo", 0.9188, 0.2582, 0.0566], ["S", 0.5862, 0.9257, 0.9911], ["S", 0.5865, 0.9253, 0.1213], ["O", 0.7515, 0.4515, 0.7941], ["O", 0.5536, 0.5203, 0.7307], ["Al", 0.479, 0.0055, 0.5822], ["O", 0.0873, 0.8176, 0.7402], ["O", 0.3046, 0.6952, 0.7414], ["O", 0.3043, 0.2196, 0.5121], ["O", 0.7238, 0.4264, 0.5966], ["O", 0.3672, 0.9818, 0.7149], ["O", 0.6532, 0.1368, 0.6061], ["O", 0.8843, 0.3273, 0.7254], ["Hf", 0.3955, 0.5121, 0.3568], ["Hf", 0.3004, 0.7234, 0.8232], ["Al", 0.2665, 0.9187, 0.4017], ["O", 0.1589, 0.0987, 0.2969], ["Hf", 0.0742, 0.2993, 0.5834], ["O", 0.8984, 0.4566, 0.8938], ["Hf", 0.6678, 0.9376, 0.7815], ["Al", 0.424, 0.9876, 0.2815], ["Hf", 0.9327, 0.5537, 0.621], ["Hf", 0.7566, 0.961, 0.5398], ["O", 0.9206, 0.1955, 0.2935], ["Al", 0.4415, 0.147, 0.6868], ["Al", 0.3306, 0.241, 0.2957], ["O", 0.8268, 0.7899, 0.6958], ["O", 0.1396, 0.9891, 0.555], ["O", 0.3187, 0.8782, 0.3344], ["O", 0.6205, 0.2322, 0.7022], ["O", 0.4967, 0.5014, 0.6097], ["Al", 0.9188, 0.538, 0.8308], ["O", 0.9556, 0.4244, 0.381], ["Hf", 0.2348, 0.7965, 0.6874], ["Al", 0.7568, 0.3777, 0.7314], ["Al", 0.2809, 0.1469, 0.5795], ["Al", 0.1718, 0.2293, 0.6934], ["O", 0.4356, 0.6875, 0.4009], ["O", 0.4251, 0.1483, 0.2901], ["O", 0.7185, 0.986, 0.6976], ["O", 0.8622, 0.6837, 0.5786], ["Hf", 0.5944, 0.0448, 0.4473], ["Hf", 0.4363, 0.2811, 0.4462], ["O", 0.4445, 0.6553, 0.5101], ["Hf", 0.8516, 0.768, 0.4402], ["O", 0.0565, 0.2193, 0.5018], ["O", 0.0367, 0.8029, 0.4822], ["Hf", 0.7101, 0.2854, 0.5402], ["Al", 0.0133, 0.8779, 0.6904], ["O", 0.1258, 0.2697, 0.7655], ["Al", 0.4514, 0.6178, 0.7423], ["O", 0.0529, 0.0474, 0.7099], ["Al", 0.7093, 0.7425, 0.3219], ["Al", 0.5779, 0.2265, 0.3341], ["O", 0.3581, 0.2502, 0.6965], ["O", 0.0888, 0.0077, 0.8235], ["O", 0.6024, 0.0819, 0.3075], ["O", 0.0924, 0.5733, 0.6723], ["O", 0.3766, 0.4401, 0.4442], ["O", 0.138, 0.4897, 0.4636], ["O", 0.305, 0.4645, 0.7006], ["O", 0.7773, 0.1484, 0.502], ["O", 0.5473, 0.8976, 0.5574], ["Al", 0.7538, 0.0787, 0.3224], ["Al", 0.4382, 0.4283, 0.6756], ["O", 0.9962, 0.5204, 0.2794], ["O", 0.6406, 0.7498, 0.7747], ["Al", 0.0226, 0.0896, 0.7842], ["O", 0.4016, 0.8949, 0.4308], ["Hf", 0.7555, 0.6325, 0.7571], ["O", 0.3022, 0.3347, 0.8555], ["Hf", 0.8099, 0.1824, 0.6595], ["O", 0.5128, 0.7185, 0.6772], ["O", 0.9845, 0.962, 0.4044], ["Al", 0.0417, 0.8032, 0.559], ["Al", 0.566, 0.7177, 0.4518], ["Hf", 0.1028, 0.057, 0.4798], ["O", 0.2466, 0.5708, 0.337], ["O", 0.5201, 0.107, 0.5146], ["O", 0.2005, 0.2265, 0.6162], ["O", 0.6995, 0.3926, 0.3155], ["O", 0.3488, 0.8248, 0.6158], ["O", 0.0783, 0.8112, 0.6367], ["O", 0.4128, 0.3282, 0.3603], ["O", 0.0641, 0.6469, 0.5517], ["O", 0.1548, 0.7271, 0.4047], ["O", 0.4945, 0.881, 0.8245], ["O", 0.8491, 0.7111, 0.3138], ["Hf", 0.6592, 0.5551, 0.5592], ["Hf", 0.9455, 0.2825, 0.4435], ["O", 0.4144, 0.9042, 0.2209], ["O", 0.6725, 0.7061, 0.3937], ["O", 0.8698, 0.6009, 0.4181], ["O", 0.8698, 0.4013, 0.4856], ["Hf", 0.1083, 0.4481, 0.7324], ["O", 0.5984, 0.3858, 0.5027], ["O", 0.7791, 0.9305, 0.3166], ["Al", 0.3105, 0.7313, 0.3768], ["O", 0.0695, 0.5374, 0.7998], ["O", 0.2439, 0.487, 0.5675], ["O", 0.8546, 0.049, 0.8066], ["O", 0.8819, 0.0956, 0.5999], ["O", 0.9001, 0.9262, 0.5046], ["O", 0.6832, 0.6733, 0.4923], ["Hf", 0.0281, 0.6014, 0.4674], ["O", 0.5524, 0.1964, 0.4065], ["O", 0.8222, 0.5442, 0.696], ["O", 0.045, 0.2864, 0.6686], ["Hf", 0.0015, 0.078, 0.3367], ["O", 0.463, 0.3796, 0.2443], ["O", 0.2611, 0.0659, 0.4264], ["O", 0.3997, 0.1075, 0.6126], ["O", 0.9124, 0.3561, 0.5975], ["Al", 0.6967, 0.8241, 0.6675], ["O", 0.0725, 0.2534, 0.3839], ["Hf", 0.0568, 0.4046, 0.3164], ["O", 0.1947, 0.8086, 0.847], ["O", 0.2526, 0.3709, 0.2887], ["O", 0.9083, 0.6977, 0.8214], ["Hf", 0.8765, 0.5517, 0.334], ["O", 0.5409, 0.6111, 0.2985], ["O", 0.7757, 0.1338, 0.3938], ["O", 0.6765, 0.7862, 0.5951], ["O", 0.6575, 0.9009, 0.4607], ["Al", 0.0812, 0.8511, 0.8136], ["Al", 0.2891, 0.4982, 0.4932], ["Hf", 0.4414, 0.702, 0.5926], ["O", 0.3673, 0.571, 0.8119], ["H", 0.3319, 0.8162, 0.2127], ["H", 0.5396, 0.3641, 0.2346], ["H", 0.5077, 0.4791, 0.2605], ["H", 0.2834, 0.4206, 0.2536], ["H", 0.2402, 0.3005, 0.8228], ["H", 0.367, 0.4938, 0.8335], ["H", 0.3254, 0.2631, 0.864], ["H", 0.9507, 0.4088, 0.8983]]}, "definitions": "The barrier for holes is the channel's valence edge less the insulator's, and that for electrons is the insulator's conduction edge less the channel's. By our own rule, the glass's valence edge passes over one filled level for every 20 anions, which in oxides usually puts it 0.2 to 0.7 eV under the highest, and with nitrogen can put it further. Its conduction edge passes over up to as many empty levels that are spread over fewer than ten atoms.", "run_times": ["r²SCAN and HSE06 on the channel in our DFT code, 2 runs (3 to 12 atoms): 8 to 30 s each on 16 vCPUs (AMD EPYC, Intel Xeon).", "melt, quench and vibrations of the glass with PET-MAD, 6 runs (110 atoms): 1,183 to 3,055 s each on 4 vCPUs (AMD EPYC, Intel Xeon).", "r²SCAN relaxation of the glass in our DFT code, 6 runs (110 atoms): 103 to 421 s each on 16 vCPUs (AMD EPYC, Intel Xeon).", "levels of the glass in our DFT code, once with HSE06 and twice with dielectric-dependent PBE0, 6 runs (110 atoms): 289 to 497 s each on 16 vCPUs (AMD EPYC).", "melt and quench of the film with PET-MAD, 16 runs (133 atoms): 1,150 to 2,644 s each on 4 vCPUs (AMD EPYC, Intel Xeon).", "relaxation of the sheet on the film with PET-MAD and D3, 16 runs (169 atoms): 269 to 745 s each on 4 vCPUs (AMD EPYC, Intel Xeon).", "r²SCAN+rVV10 relaxation of the stack in our DFT code, 16 runs (169 atoms): 70 to 185 s each on 16 vCPUs (AMD EPYC, Intel Xeon)."]}